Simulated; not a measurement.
{"formula": "LiBaBi", "space_group": "P6_3/mmc", "property": "lattice thermal conductivity", "of": {"temperature_K": 600}, "method": {"name": "the phonons' Boltzmann equation with three-phonon, four-phonon and isotope scattering, and wave-like tunnelling between branches, on forces from r²SCAN+rVV10", "program": "The DFT code, phono3py 4.13 and FourPhonon 1.3, with our own scripts for the force constants", "known_error": "In our test of r²SCAN near 300 K on 44 crystals that are bonded in three dimensions, it lay typically 13% above single crystals' measured values and 50% above polycrystals', and one in ten was off by a factor of 2."}, "notes": ["The crystal is taken as perfectly ordered, and any mixing of its elements on one kind of site, as in a solid solution, would usually lower the conductivity, and greatly if their masses differ widely.", "The conductivity is a mean over directions, for the perfect lattice as it is at 0 K, whether or not that survives to this temperature.", "The force constants were fitted to the forces in 92 randomly displaced supercells, with Born charges found by perturbation theory with r²SCAN.", "The strongest bonds set the cubic forces' share, which says little of a loosely held atom.", "The carriers' medians are weighted by the heat that each mode carries, and that of the free path needn't be the product of the other two. These medians follow whichever modes still carry the heat, so more scattering can raise them.", "Branches are counted from the lowest at each wavevector.", "The phonons' mesh has 2,025 wavevectors, and a listed mode's share of the heat is that of all its equivalent wavevectors together. The modes nearest Γ also stand for the longer waves that the mesh misses, so their shares, and those of the lowest frequencies, depend on the mesh. The four-phonon rates are sampled at random, so the lifetime and share of a mode that is scattered mostly that way can be far off.", "Tunnelling between branches is in the conductivity, and is left out of the shares of the heat and of the medians.", "Wavevectors q are in the reciprocal axes of the conventional cell.", "The vibrations are calculated without spin–orbit coupling, which can shift them with such heavy atoms.", "The remaining notes are on the crystal's structure and ground state.", "The ground state's two gaps alone don't show whether spin–orbit coupling has inverted the bands.", "Without spin–orbit coupling, the gap in r²SCAN+rVV10 of a compound of Pb, Bi or Po can be far wider than the real one, as it is in PbTe and Bi₂Te₃.", "With spin–orbit coupling a gap in r²SCAN+rVV10 is usually too narrow, unless the bands are inverted, so it needn't be nearer the real one than the gap without."], "caution": "Some of these results are doubtful; see the notes after them.", "values": {"conductivity_W_per_m_K": 1.3, "conductivity_by_axis_W_per_m_K": {"a": 1.4, "b": 1.4, "c": 1.1}, "isotopically_pure_conductivity_W_per_m_K": 1.3, "conductivity_in_100_nm_grains_W_per_m_K": 1.1, "conductivity_by_axis_within_one_100_nm_grain_W_per_m_K": {"a": 1.1, "b": 1.1, "c": 0.94}, "frequency_below_which_heat_is_carried_in_100_nm_grains_cm-1": {"50%": 45, "90%": 71}, "percent_of_heat_by_the_lowest_three_branches_in_100_nm_grains": 65, "lattice_thermal_diffusivity_mm2_per_s": 1.1, "isochoric_heat_capacity_MJ_per_m3_K": 1.24, "heat_carriers": {"median_free_path_nm": 14, "median_speed_km_per_s": 1.5, "median_lifetime_ps": 8.2, "percent_of_heat_capacity_that_carries_half_the_heat": 3.2}, "frequency_below_which_heat_is_carried_cm-1": {"50%": 44, "90%": 68}, "percent_of_heat_by_frequency_cm-1": {"0 to 20": 15, "20 to 30": 12, "30 to 40": 16, "40 to 50": 20, "50 to 60": 20, "60 to 70": 9, "70 to 80": 4, "over 80": 5}, "percent_of_heat_by_branch": {"1": 17, "2": 16, "3": 36, "4": 11, "5": 7, "6": 3, "7 to 18": 10}, "modes_that_carry_the_most_heat": [{"branch": 3, "at": "q = (1/15, 0, 0)", "equivalent_wavevectors": 6, "frequency_cm-1": 17, "speed_km_per_s": 3.3, "lifetime_ps": 40, "percent_of_heat": 4.2}, {"branch": 3, "at": "q = (0, 0, 1/9)", "equivalent_wavevectors": 2, "frequency_cm-1": 11, "speed_km_per_s": 2.7, "lifetime_ps": 120, "percent_of_heat": 2.2}, {"branch": 3, "at": "q = (1/15, 0, 1/9)", "equivalent_wavevectors": 12, "frequency_cm-1": 21, "speed_km_per_s": 3.1, "lifetime_ps": 12, "percent_of_heat": 1.8}, {"branch": 1, "at": "q = (1/15, 0, 1/9)", "equivalent_wavevectors": 12, "frequency_cm-1": 11, "speed_km_per_s": 1.7, "lifetime_ps": 37, "percent_of_heat": 1.8}, {"branch": 3, "at": "q = (2/15, 1/15, 1/9)", "equivalent_wavevectors": 24, "frequency_cm-1": 44, "speed_km_per_s": 2.6, "lifetime_ps": 9.8, "percent_of_heat": 1.5}, {"branch": 3, "at": "q = (1/15, 1/15, 0)", "equivalent_wavevectors": 6, "frequency_cm-1": 29, "speed_km_per_s": 3.1, "lifetime_ps": 20, "percent_of_heat": 1.3}, {"branch": 3, "at": "q = (2/15, 0, 0)", "equivalent_wavevectors": 6, "frequency_cm-1": 34, "speed_km_per_s": 3.1, "lifetime_ps": 19, "percent_of_heat": 1.1}, {"branch": 3, "at": "q = (1/15, 1/15, 1/9)", "equivalent_wavevectors": 12, "frequency_cm-1": 32, "speed_km_per_s": 3.0, "lifetime_ps": 9.9, "percent_of_heat": 1.1}], "heat_capacity_weighted_anharmonic_linewidth_percent_of_frequency": 2.9, "that_linewidth_without_four_phonon_scattering_percent": 0.8, "cubic_forces_at_classical_thermal_displacements_percent_of_harmonic": 26, "four_phonon_percent_of_heat_carrying_phonons_scattering": 34, "tunnelling_percent_of_conductivity": 4}, "structure": {"cell": {"a": 4.991, "c": 9.181}, "sites": [["Li", "2c", "1/3", "2/3", 0.25], ["Ba", "2a", 0, 0, 0], ["Bi", "2d", "1/3", "2/3", 0.75]], "relaxed_in": "r²SCAN+rVV10", "starting_structure": "a calculated one from the Open Quantum Materials Database"}, "ground_state": {"method": "r²SCAN+rVV10", "program": "dft", "energy_above_hull_meV_per_atom": 0, "magnetic_order": "none"}, "notes_on_the_results": {"notes": ["The conductivity would be 92% higher without four-phonon scattering, and unchanged in the relaxation-time approximation. The rise without four-phonon scattering is more than those collisions' share suggests, partly since it rests on modes with little other scattering, which are sampled coarsely.", "Our own correction for the longest sound waves, which phono3py's mesh samples poorly, gives 6% of the conductivity.", "The grains' walls are taken to scatter every phonon. The conductivity in grains includes 0.05 W/(m K) of tunnelling, which was calculated again with the walls' scattering added to the modes' widths. The values by axis within one grain include tunnelling.", "Tunnelling isn't calculated again for the mean values without four-phonon scattering and with one isotope of each element, but is held at 0.05 W/(m K).", "By the fitted force constants, the lowest optical mode at Γ is 57 cm⁻¹, moving the atoms mostly perpendicular to c, with 98% of its kinetic energy on Bi; and the lowest mode of the waves that double the cell, at M, is 26 cm⁻¹, with 61% of its kinetic energy on Bi and 34% on Ba. Under 40 cm⁻¹ the fit can be off by tens of cm⁻¹, and can hide a weak instability. A mode can be low because its atoms are heavy, so these shares needn't show which atom is held most loosely.", "A separate calculation of its harmonic spectrum, by frozen waves, found no imaginary mode at its own wavevectors."]}, "run_times": {"this_property": ["Drawing of randomly displaced supercells: 1 s on 4 vCPUs (Intel Xeon).", "r²SCAN+rVV10 single point, 52 runs: from 7 s (30 atoms, 2×2×2 k-mesh) to 24 s (30 atoms, 8 k-points) on 16 vCPUs (Intel Xeon), summing to 12 min.", "r²SCAN+rVV10 single point, 44 runs: from 13 s (18 atoms, 2×2×2 k-mesh) to 56 s (24 atoms, 2×2×2 k-mesh) on 4 vCPUs (Intel Xeon), summing to 21 min.", "r²SCAN DFPT permittivity and Born charges with their ground state (6 atoms, 196 k-points, 726-point k-mesh for the density and further k-points of its own for the field's response): 36 s on 16 vCPUs (Intel Xeon).", "phono3py and FourPhonon, phonon Boltzmann transport with three-phonon scattering and randomly sampled four-phonon processes, after a fit of force constants to given forces (6 atoms, 2,025 three-phonon q-points): 2.6 min on 16 vCPUs (AMD EPYC).", "Together these used 5.5 vCPU-hours."]}}